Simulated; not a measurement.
{"formula": "BaSnS2", "space_group": "P2_1/c", "property": "relaxed structure and ground state", "method": {"name": "HSEsol", "program": "dft", "in_general": "The crystal is relaxed with density functional theory in a plane-wave PAW code, using HSEsol, a hybrid of PBEsol with a quarter of exact exchange at short range, with spin. DFT starts from a learned potential's guess (PET-MAD or PET-OMat) where that lies near the starting structure, and from the starting structure too where the guess goes far. A few collinear magnetic orders are tried wherever a moment survives, and the relaxation keeps the starting symmetry unless such an order lowers it. All this is at 0 K, for perfectly ordered crystals, without zero-point energy, spin–orbit coupling, a Hubbard U or long-range dispersion forces. Here r²SCAN relaxes each crystal first and searches its magnetic orders. HSEsol then relaxes it again on a coarser k-mesh, and its energy is corrected to the usual mesh by the change that r²SCAN shows between the two. In HSE06, where we tested it, that leaves an error of about 2 meV per atom in an insulator, and up to 20 in a metal. Where both functionals give a crystal no moments and a gap of over 0.15 eV, and r²SCAN shows that the coarser mesh displaces its structure, that is corrected in the same way.", "caveats": ["HSEsol keeps HSE06's screening length, which HSE06's authors chose partly by its agreement with 13 solids' measured band gaps, and this crystal may have been among them."]}, "values": {"volume_Å3_per_atom": 28.25, "density_g_per_cm3": 4.7, "formation_energy_eV_per_atom": -1.447, "band_gap_eV": 2.19, "least_direct_gap_eV": 2.36, "magnetic_order": "none"}, "structure": {"cell": {"a": 6.046, "b": 12.114, "c": 6.214, "beta": 96.73}, "sites": [["Ba", "4e", 0.0583, 0.1203, 0.2572], ["Sn", "4e", 0.4581, 0.6312, 0.7036], ["S", "4e", 0.1239, 0.1243, 0.7637], ["S", "4e", 0.4287, 0.6619, 0.1113]], "relaxed_in": "HSEsol", "starting_structure": "a measured one from the Crystallography Open Database", "before_relaxation": {"space_group": "P2_1/c", "cell": {"a": 6.085, "b": 12.14, "c": 6.236, "beta": 97.06}, "sites": [["Ba", "4e", 0.0567, 0.1204, 0.2589], ["Sn", "4e", 0.4588, 0.6307, 0.6982], ["S", "4e", 0.1249, 0.1239, 0.7668], ["S", "4e", 0.4301, 0.6619, 0.1084]]}}, "measured": ["Measured at an unlisted temperature: a = 6.085 Å, b = 12.140 Å, c = 6.236 Å and β = 97.06° (Iglesias and Steinfink, Acta Crystallographica B 29, 1480, 1973; COD 2106986). The relaxed volume is 1.1% smaller. In the measured cell, the relaxed fractional coordinates put every atom within 0.04 Å of its measured place."], "notes_on_the_results": {"notes": ["Relaxed BaSnS₂: space group P2_1/c, 16 atoms in the primitive cell, 28.25 Å³ per atom, 4.70 g/cm³", "Neighbours: Ba has 6 S at 3.12 to 3.19 Å. Sn has 3 S (1 at 2.51, 1 at 2.57 and 1 at 2.59 Å) [SnS₃ trigonal pyramid]. S1 has 1 Sn at 2.51 Å and 4 Ba at 3.12 to 3.16 Å. S2 has 2 Sn at 2.57 and 2.59 Å (110° apart) and 2 Ba at 3.15 and 3.19 Å. The shortest Ba–Sn distance is 3.93 Å.", "Formation energy: −1.447 eV per atom, from bcc Ba (space group Im-3m), grey Sn (space group Fd-3m) and orthorhombic S₈ (space group Fddd).", "Magnetism: no moments.", "r²SCAN had relaxed the crystal to 29.66 Å³ per atom.", "Band gap (HSEsol): 2.19 eV, indirect, from a point near k = (0.46, 0, −0.36) to the zone-boundary point k = (0.5, 0, 0). The least direct gap is 2.36 eV, at the zone-boundary point k = (0.5, 0, 0). On this structure r²SCAN's gap is 1.94 eV, and its least direct gap is 2.09 eV. Here k is in the reciprocal axes of the conventional cell."]}, "run_times": {"this_calculation": ["r²SCAN single point, 3 runs (16 atoms): from 5 s (12 k-points) to 15 s (18 k-points, spin-polarised) on 4 vCPUs (AMD EPYC), summing to 26 s.", "r²SCAN single point, 3 runs (16 atoms, 84 k-points): 6 to 17 s each on 16 vCPUs, summing to 29 s.", "r²SCAN relaxation, 2 runs (16 atoms, 7 steps): 12 s (18 k-points) and 14 s (84 k-points) on 16 vCPUs.", "r²SCAN relaxation (16 atoms, 12 k-points, 6 steps): 13 s on 4 vCPUs (AMD EPYC).", "HSEsol relaxation (16 atoms, 12 k-points, 5 steps): 8.7 min on 16 vCPUs (Intel Xeon).", "HSEsol single point (16 atoms, 12 k-points): 59 s on 16 vCPUs (AMD EPYC).", "r²SCAN single point with band energies, 2 runs (16 atoms, 24 k-points): 10 s (bands at 64 k-points) and 11 s (bands at 28 k-points) on 16 vCPUs (AMD EPYC).", "r²SCAN single point with band energies (16 atoms, 24 k-points, bands at 11 k-points): 9 s on 4 vCPUs (AMD EPYC).", "HSEsol single point with band energies (16 atoms, 24 k-points, bands at 1 k-point): 48 s on 32 vCPUs (AMD EPYC).", "Together these used 3.4 vCPU-hours."]}}